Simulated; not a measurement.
{"formula": "V4MnFe3", "space_group": "P4/mmm", "property": "plasma frequency and Fermi velocity", "method": {"name": "r²SCAN", "program": "The DFT code and BoltzTraP2 26.3.1", "known_error": "In our tests on 28 metals, its plasma frequencies missed the measured ones by 13% in the median and were mostly too high, most of all in the magnets Fe and FeSn, at 1.7 and 2.6 times the measured."}, "notes": ["BoltzTraP2 interpolated the bands from 1224 irreducible k-points. The sums over the Fermi surface are at 300 K, without spin–orbit coupling. The plasma frequency is Drude's, unscreened. All electrons are taken to have one mean free path λ, which isn't calculated. Correlations that make electrons heavier are left out.", "These are the figures of the magnetic order that is given, and can change much with that order.", "The remaining notes are on the crystal's structure and ground state.", "r²SCAN puts the magnetic metals Cr, Fe and Co too low in energy beside many of their compounds, so one that has been made can seem unstable, most of all where that element is among its competing phases.", "r²SCAN can give a metal moments that are too large, or that the real one lacks, and can choose the wrong order.", "r²SCAN's large moments on V made several metals' volumes over 5% too large in our tests."], "structure": {"cell": {"a": 2.963, "c": 11.866}, "sites": [["V", "2g", 0, 0, 0.1282], ["V", "2g", 0, 0, 0.3761], ["Mn", "1c", 0.5, 0.5, 0], ["Fe", "1d", 0.5, 0.5, 0.5], ["Fe", "2h", 0.5, 0.5, 0.2502]], "relaxed_in": "r²SCAN", "starting_structure": "a calculated one from the Alexandria database"}, "values": {"plasma_frequency_eV": 4.0, "rms_fermi_velocity_1e5_m_per_s": 3.87, "resistivity_times_mean_free_path_1e-16_ohm_m2": 13.0, "lowest_plasma_frequency_eV": 2.95, "highest_plasma_frequency_eV": 4.43, "resistivity_times_mean_free_path_along_best_axis_1e-16_ohm_m2": 10.9, "resistivity_times_mean_free_path_along_worst_axis_1e-16_ohm_m2": 21.3, "spin_polarisation_of_current_percent": 71}, "ground_state": {"method": "r²SCAN", "program": "dft", "energy_above_hull_meV_per_atom": 36, "magnetic_order": "ferrimagnetic"}, "notes_on_the_results": {"notes": ["The plasma frequency is 4.43 eV in the ab plane and 2.95 along c, with a root mean square of 4.00.", "The resistivity times λ is 10.9 × 10⁻¹⁶ Ω m² in the ab plane and 21.3 along c, with a harmonic mean of 13.0.", "The mean plasma frequency is 3.70 eV for the majority spin and 1.53 eV for the minority spin, which add in squares. In these sums the two spins have 0.39 and 0.14 states per eV and atom, with root-mean-square velocities of 4.17 and 2.88 × 10⁵ m/s. With one relaxation time, the current's spin polarisation is 71%, in favour of the majority spin."]}, "run_times": {"this_property": ["r²SCAN single point with band energies, 8 runs (8 atoms, 864 k-points, spin-polarised): from 13 s (bands at 84 k-points) to 23 s (bands at 320 k-points) on 16 vCPUs, summing to 2.5 min.", "BoltzTraP2, band interpolation and Boltzmann transport, 4 runs (8 atoms, 17 bands): from 9 s (84 irreducible k-points) to 17 s (1,224 irreducible k-points) on 4 vCPUs (AMD EPYC), summing to 45 s.", "Together these used 43 vCPU-minutes."]}}